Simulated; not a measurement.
{"formula": "BaPt2P3", "space_group": "P2_1/c", "property": "point defect", "of": {"defect": "Ba vacancy"}, "method": {"name": "r²SCAN supercell at one k-point, searched from several starting structures in PBEsol, corrected for its size, and set against HSE06's band edges", "program": "VASP 6.6.1, with our DFT code for the band edges and the permittivity, and pydefect 0.10.1 for the correction", "known_error": "This sort of defect wasn't checked systematically, but donors' levels deeper than 0.1 eV were 0.4 eV from measured ones on average, and anion vacancies' 0.6 eV; formation energies were 0.5 eV off for Schottky and Frenkel pairs, nearly all in halides, and a like calculation of neutral oxygen vacancies was 0.8 eV off."}, "notes": ["Charges from +2 to −2 were calculated, in a supercell of 48 atoms whose images lie 10.2 Å apart. There, at one mean-value k-point, away from Γ, VASP relaxed twelve defect structures with PBEsol, and then, with r²SCAN, the best at each charge that the defect held. A relaxation stops, often at its first step in the second functional, once it is predicted to gain under 4 meV more in the first or 8 meV in the second, and that gain is counted. One that runs out of steps may have up to 50 meV left. The size correction (after Kumagai and Oba) uses a static permittivity of 20 to 36 by axis.", "Two or more of the vacancy's holes can bond the anions around it in many ways, and the search began from few of those. In our tests on cations' vacancies a wider one lowered some states by over 1 eV, and changed the stable charges of 25 of 38, mostly by adding a positive one low in the gap. So at the charges that hold that many holes the energy may be too high, and a stable charge or a level may be missing or wrong."], "caution": "The crystal's structure or ground state is in some doubt; see the notes after the results.", "structure": {"cell": {"a": 8.365, "b": 5.802, "c": 11.7, "beta": 106.78}, "sites": [["Ba", "4e", 0.2403, 0.0861, 0.3521], ["Pt", "2a", 0, 0, 0], ["Pt", "2b", 0.5, 0, 0], ["Pt", "4e", 0.3384, 0.5161, 0.1613], ["P", "4e", 0.0693, 0.1207, 0.5699], ["P", "4e", 0.2757, 0.6158, 0.5829], ["P", "4e", 0.4551, 0.1522, 0.1746]], "relaxed_in": "r²SCAN", "starting_structure": "a calculated one from the Materials Project"}, "values": {"host_band_gap_eV": 0.47, "stable_charges": [2, 0], "further_charges_may_be_stable": true, "transition_levels": [{"charges": "+2/0", "above_valence_band_eV": 0.33, "below_conduction_band_eV": 0.14}], "formation_energy_with_fermi_level_at_valence_band_top_eV": {"+2": 0.91, "0": 1.58, "-2": 2.65}, "formation_energy_with_fermi_level_in_mid_gap_eV": 1.38, "growth_for_these_energies": {"favours_the_defect": "most", "chemical_potentials_from_elements_at_0_K_eV": {"Ba": -2.5}, "in_equilibrium_with": ["solid PtP₂ from the Materials Project", "solid BaPt₃P₂ from Alexandria"]}, "opposite_growth": {"chemical_potentials_from_elements_at_0_K_eV": {"Ba": -1.9}, "in_equilibrium_with": ["solid BaPtP from the Materials Project", "solid Ba₃P₄ from the Materials Project"], "adds_to_formation_energy_eV": 0.6}}, "ground_state": {"method": "r²SCAN", "program": "our DFT code", "energy_above_hull_meV_per_atom": 0, "magnetic_order": "none"}, "notes_on_the_results": {"notes": ["Aligned by the mean electrostatic potential, HSE06's valence-band top lies 0.26 eV below r²SCAN's, and its conduction-band bottom 0.04 eV above r²SCAN's, whose gap is 0.17 eV with the supercell's settings. These values leave out spin–orbit coupling, which hardly changes the ground state's gap. Unless it is said below, a deep level stays put while those edges move, so its depth changes by that edge's shift.", "The level (+2/0) is where those two charges cross, but the charge +1 may be stable between them, since its electron might trap itself in so polar a crystal, and no distortion that would trap it was calculated. The charge of 0 may not be stable at all, since the state at a charge of +1 may lie lower. No negative state was found to be stable in the gap (though the crossing (0/−2) lies only 0.07 eV inside the conduction band).", "At a charge of 0, its 7 nearest P (at first 3.14 to 3.79 Å away) move by up to 0.1 Å outwards and 0.6 Å inwards, and its 4 nearest Pt (at first 3.36 to 3.60 Å away) move by under 0.05 Å on average. At a charge of +2, its 7 nearest P (at first 3.14 to 3.79 Å away) move by up to 0.1 Å outwards and 0.7 Å inwards, and its 4 nearest Pt (at first 3.36 to 3.60 Å away) move about 0.05 Å inwards.", "At a charge of −2 it or the atoms near it can rearrange, but the best such structure that was found misses being stable by 0.13 eV where it comes nearest: its 7 nearest P (at first 3.14 to 3.79 Å away) move by up to 0.2 Å inwards, and its 4 nearest Pt (at first 3.36 to 3.60 Å away) move by under 0.05 Å on average.", "These further numbers aren't settled. A state at a charge of +1 isn't counted, since a carrier might trap itself more deeply. If it is counted, then by r²SCAN's own states, at +2, +1, 0, −1 and −2, the metastable (+2/+1) lies 0.12 eV below the conduction-band bottom.", "The remaining notes are on the crystal's structure and ground state.", "In r²SCAN, a gap as narrow as this crystal's is often half the real one, or less."]}, "run_times": {"this_property": ["Our DFT code, r²SCAN single point (24 atoms, 18 k-points): 16 s on 4 vCPUs (AMD EPYC).", "Our DFT code, HSE06 single point with band energies, 3 runs (24 atoms, 36 k-points): from 7.2 min (bands at 6 k-points) to 9.8 min (bands at 14 k-points) on 32 vCPUs (AMD EPYC), summing to 27 min.", "Our DFT code, r²SCAN single point with band energies (24 atoms, 36 k-points, bands at 4 k-points): 9 s on 16 vCPUs (AMD EPYC).", "Our DFT code, r²SCAN DFPT Γ-point phonons, permittivity and Born charges with their ground state (24 atoms, 80 k-points, further k-points of its own for the field's response): 12 min on 16 vCPUs (AMD EPYC).", "pydefect, finite-size charge corrections, 14 runs: 2 to 3 s each on 4 vCPUs (AMD EPYC), summing to 38 s.", "Its runs, timed or not, include those on the perfect crystal, and any on an element, but not those behind its hull of competing phases."]}}